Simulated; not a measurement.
{"formula": "Rb2PaBr4Cl2", "space_group": "C2/m", "property": "orbital make-up of the electronic states", "method": {"name": "r²SCAN+rVV10, with Löwdin's projections of the states", "program": "our DFT code", "known_error": "In our tests on 61 crystals, our DFT code and VASP agreed within 0.05 eV on a centre and 1 point on a share nine times in ten, but another choice of orbitals often changes a share by 10 to 60% of itself, and typically moves a centre by 0.1 eV, or by 0.3 for an early metal's d and 0.7 for a metal's p."}, "notes": ["Our DFT code projects the states on free atoms' orbitals, made orthogonal by Löwdin's method, and our own script averages over energy, so counts and shares are approximate.", "A shell's centre is the mean energy of the middle 80% of its filled states, over all its element's atoms, and its marks are the means around their 10% and 90% points. Its count includes its share of the bonds, so a formally empty shell has one too.", "Energies are from the valence-band top, and states are counted down to −12 eV, or −17 for Rb 4p, Pa 6d, Br 4p and Cl 3p. A shell may have gaps between its marks, so its centre is a mean and needn't be a level. Weight in a distant band can pull a mark far out, and the centre too.", "In reality the 5f states of Pa are much changed by spin–orbit coupling and by correlation, which are left out, so their figures are only a rough guide.", "The shares of the highest filled and the lowest empty state are means over any states that are degenerate with them. Those within 0.3 eV can differ, since a flatter band nearby can outweigh that state.", "The rest of the states lies in shells that aren't named, such as most elements' outer s, or in no orbital, as between the atoms. Most metals' empty p shells aren't projected on, so their neighbours' counts and shares take in part of that weight.", "The d shell of Pa is wide enough to take in part of the neighbours' states, so its weight in the filled states can be too high.", "These states are calculated without spin–orbit coupling, which would split Br 4p and Rb 4p.", "The remaining notes are on the crystal's structure and ground state.", "Few compounds of Pa have been made, so a missing competing phase is likelier than usual.", "A partly filled 5f shell has several states in r²SCAN, and a calculation can end in one that is up to 0.1 eV per atom above the lowest, with another gap and another ranking of the magnetic orders.", "r²SCAN puts the filled 5f levels of protactinium too high and the empty ones too low, so the real gap may be much wider than r²SCAN's, as it was by 1.5 to 2 eV in our tests of three dioxides.", "With spin–orbit coupling a gap in r²SCAN+rVV10 is usually too narrow, so it needn't be nearer the real one than the gap without.", "r²SCAN+rVV10 can choose the wrong magnetic order, or give one to a crystal that really has none."], "caution": "The crystal's structure or ground state is in some doubt; see the notes after the results.", "values": {"filled_shells": {"Rb 4p": {"electrons_per_atom": 6.0, "centre_eV": -11.58, "lower_mark_eV": -11.6, "upper_mark_eV": -11.5}, "Pa 6d": {"electrons_per_atom": 2.3, "centre_eV": null, "lower_mark_eV": null, "upper_mark_eV": -3.6}, "Pa 5f": {"electrons_per_atom": 1.8, "centre_eV": -1.44, "lower_mark_eV": -3.9, "upper_mark_eV": 0.0}, "Br 4p": {"electrons_per_atom": 5.4, "centre_eV": -3.5, "lower_mark_eV": -4.7, "upper_mark_eV": -2.8}, "Cl 3p": {"electrons_per_atom": 5.4, "centre_eV": -4.08, "lower_mark_eV": -5.1, "upper_mark_eV": -3.0}}, "shares_within_0.3_eV_of_the_valence_band_top_percent": {"Pa 5f": 100}, "shares_within_0.3_eV_of_the_conduction_band_bottom_percent": {"Pa 5f": 86, "Br 4p": 7, "Cl 3p": 4, "the rest": 3}, "shares_of_the_highest_filled_state_percent": {"Pa 5f": 100}, "shares_of_the_lowest_empty_state_percent": {"Pa 5f": 89, "Br 4p": 6, "Cl 3p": 1, "the rest": 3}, "other_spins_edge_below_the_valence_band_top_eV": 2.49, "other_spins_edge_above_the_conduction_band_bottom_eV": 0.45, "top_and_bottom_have_opposite_spins": false}, "structure": {"cell": {"a": 12.766, "b": 7.732, "c": 6.19, "beta": 95.55}, "sites": [["Rb", "4i", 0.3401, 0, 0.7221], ["Pa", "2a", 0, 0, 0], ["Br", "8j", 0.0999, 0.261, 0.7802], ["Cl", "4i", 0.1596, 0, 0.2971]], "relaxed_in": "r²SCAN+rVV10", "starting_structure": "a calculated one from the Alexandria database"}, "ground_state": {"method": "r²SCAN+rVV10", "program": "our DFT code", "energy_above_hull_meV_per_atom": 0, "magnetic_order": "ferromagnetic", "kind_of_order_is_decided_in_this_method": false}, "notes_on_the_results": {"notes": ["Part of Pa 6d lies far down, among the s bands, which pull its lower mark down to −16.0 eV, and can pull its centre too, which comes out at −6.27 eV, so neither is given as a value.", "The highest energy at which Rb 4p holds most of the states is −11.51 eV, and the next band begins 6.15 eV above that.", "The remaining notes are on the crystal's structure and ground state.", "The ground state's moments on protactinium are the spins alone, without the orbital moments that spin–orbit coupling brings. The real moments on protactinium, and their order, may be quite different, or they may vanish.", "The magnetic order is undecided, since the lowest states are too close to rank with confidence.", "The gap depends on the order: in r²SCAN+rVV10 and on the same k-points, another state, with opposed spins and no net moment, has a gap that is 0.06 eV wider."]}, "run_times": {"this_property": ["Our DFT code, r²SCAN+rVV10 single point with density of states (9 atoms, 4×4×4 k-mesh, 9×9×9 k-mesh for the density of states, spin-polarised): 77 s on 16 vCPUs (Intel Xeon)."]}}